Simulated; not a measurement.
{"formula": "Na2Sc2PaS6", "space_group": "C2/m", "property": "effective masses", "method": {"name": "r²SCAN without spin–orbit coupling or phonons, as the bare bands' conductivity masses, averaged over each edge's carriers at 300 K", "program": "The DFT code and BoltzTraP2 26.3.1", "known_error": "We have no test on magnets or on bands as narrow as its holes', whose masses depend strongly on the functional, and whose real carriers often hop as small polarons."}, "notes": ["A carrier's mass is the harmonic mean over directions.", "The distance to the next band is the least at one k-point, among the states within 0.1 eV of the edge.", "A density-of-states mass is that of one band with both spins which would hold as many carriers.", "The moments are held in their order, which a real crystal may have lost at 300 K. Another order, even of nearly the same energy, can halve or double a heavy mass.", "Values are capped at 50 mₑ. A heavier mass is only rough, and the interpolation's noise can make it far too light.", "In reality an actinide's 5f bands are much changed by spin–orbit coupling and by correlation, which are left out, so the figures for any edge that is made of them are only a rough guide.", "Coordinates of k are in the reciprocal axes of the conventional cell.", "The remaining notes are on the crystal's structure and ground state.", "Few compounds of Pa have been made, so a missing competing phase is likelier than usual.", "A partly filled 5f shell has several states in r²SCAN, and a calculation can end in one that is up to 0.1 eV per atom above the lowest, with another gap and another ranking of the magnetic orders.", "r²SCAN puts the filled 5f levels of protactinium too high and the empty ones too low, so the real gap may be much wider than r²SCAN's.", "The ground state's two gaps alone don't show whether spin–orbit coupling has inverted the bands.", "With spin–orbit coupling a gap in r²SCAN is usually too narrow, unless the bands are inverted, so it needn't be nearer the real one than the gap without.", "r²SCAN can choose the wrong magnetic order, or give one to a crystal that really has none."], "caution": "Some of these results are doubtful; see the notes after them.", "values": {"electron_mass_mₑ": 1.4, "electron_masses_by_direction_mₑ": {"at 12° from [10−1]": 1.1, "along b": 1.5, "at 9° from [101]": 1.6}, "electron_density_of_states_mass_mₑ": 1.8, "effective_density_of_conduction_states_at_300_K_per_cm3": 5.8e+19, "conduction_bottom_at": "zone-boundary point k = (0.5, 0.5, −0.5)", "distance_to_the_next_conduction_band_of_its_spin_eV": 0.11, "distance_to_the_conduction_bottom_of_the_other_spin_eV": 0.09, "hole_mass_mₑ": 25, "hole_masses_by_direction_mₑ": {"at 7° from a": 15, "along b": 29, "at 7° from the normal to the ab plane": "over 50"}, "hole_density_of_states_mass_mₑ": 9.4, "effective_density_of_valence_states_at_300_K_per_cm3": 7.2e+20, "valence_top_at": "Γ", "distance_to_the_next_valence_band_of_its_spin_eV": 2.3, "distance_to_the_valence_top_of_the_other_spin_eV": 2.22}, "structure": {"cell": {"a": 6.64, "b": 11.58, "c": 7.026, "beta": 108.45}, "sites": [["Na", "4g", 0, 0.1663, 0], ["Sc", "4h", 0, 0.3336, 0.5], ["Pa", "2c", 0, 0, 0.5], ["S", "4i", 0.2722, 0, 0.2829], ["S", "8j", 0.242, 0.1742, 0.7161]], "relaxed_in": "r²SCAN", "starting_structure": "a calculated one from the Alexandria database"}, "ground_state": {"method": "r²SCAN", "program": "dft", "energy_above_hull_meV_per_atom": 29, "magnetic_order": "ferromagnetic", "kind_of_order_is_decided_in_this_method": false}, "notes_on_the_results": {"notes": ["Spin–orbit coupling, which is left out, takes much of r²SCAN's gap, so the real masses may be far from these, and even several times lighter.", "Holes, whose edge lies at Γ: 15.0 mₑ at 7° from a, 28.9 along b and 60 at 7° from the normal to the ab plane, with a harmonic mean of 25.5. Their density-of-states mass, that of one band with both spins which would hold as many carriers as all their valleys do, is 9.41 mₑ. At the edge's own wavevector, the next band of its spin lies 2.31 eV lower. Among the states within 0.1 eV of the edge, that vertical distance falls to about 2.30 eV. The other spin's edge lies about 2.22 eV lower.", "HSE06 puts the valence top at zone-boundary point k = (0, 1, 0), so the holes' masses may differ from these.", "The gap of these bands, 0.27 eV, is well under HSE06's, 1.59, so their edges may be other states than the real ones, or have other shapes.", "The remaining notes are on the crystal's structure and ground state.", "The ground state's moments on protactinium are the spins alone, without the orbital moments that spin–orbit coupling brings. The real moments on protactinium, and their order, may be quite different, or they may vanish.", "The magnetic order is undecided, since the lowest states are too close to rank with confidence."]}, "run_times": {"this_property": ["r²SCAN single point with band energies, 5 runs (11 atoms, 160 k-points, spin-polarised): from 19 s (bands at 299 k-points) to 60 s (bands at 320 k-points) on 16 vCPUs, summing to 2.9 min.", "BoltzTraP2, band interpolation and Boltzmann transport (11 atoms, 7 bands, 592 irreducible k-points): 8 s on 4 vCPUs (AMD EPYC).", "Together these used 47 vCPU-minutes."]}}